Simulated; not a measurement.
{"step": "RuO(MeCp)* → RuO* + (MeCp)*", "abbreviations": {"MeCp": "methylcyclopentadienyl, C6H7"}, "face": "Ru(0001)", "about": "Part of a network of reactions for the thermal atomic layer deposition of Ru on itself. The slab was cut from the crystal at rev-vdW-DF2's lattice (a = 2.711, c = 4.276 Å), and is 6.4 Å thick, with its lowest 50% of atoms held. In rev-vdW-DF2's tests of this slab with Cl, CO and an adatom, a finer k-mesh than the energies' moved an energy of adsorption by up to 0.01 eV (0.5%), a wider cell (where the site was the same) by 0.01 eV (0.6%), and more held layers by 0.07 eV (3.3%), where the percentages are of those energies' mean size.", "method": "Plane-wave PAW DFT in our DFT code. rev-vdW-DF2 made the structures and vibrations, from starts that learned potentials proposed, and r²SCAN+rVV10, optB88-vdW and RPBE are single points on those structures. optB88-vdW is close kin to rev-vdW-DF2, so their agreement shows little, and RPBE has no dispersion, so it binds large fragments too weakly. A star marks what is adsorbed. Each fragment is alone in its cell on a clean face, where a film that grows is crowded and rough. Energies are electronic, with no zero-point energy unless they say so. The slab is Ru64, with its lowest 32 atoms held, in a cell of 1.02 nm² by 25 Å, with a dipole correction. Its k-mesh is 2×2 shifted for structures and 3×3 shifted for energies, which are extrapolated from a Gaussian smearing of 0.2 eV. Each energy had a search for lower electronic states. rev-vdW-DF2's also tested for a magnet, and the other methods have spin only where it found one. Wavenumbers are with the slab held still, so by the reduced mass the stretch of a bond to one of its atoms is too low, by up to about half where that atom is much the lighter. Reactants and products are each at their lowest found, and apart, from runs that aren't among those timed here. Atoms count as bonded within 1.22 times the sum of their covalent radii plus 0.1 Å, and hollows of different stacking aren't told apart.", "search": "The learned potential PET-MAD began 64 scans, and refined the lowest. Another learned potential climbed from 32 copies of the lowest tops. DFT tried 2 of the lowest paths, and a lower one may exist. Moves between sites and conformers are taken to be faster than the step. One calculator jumped between all these structures, which is the likely cause of any warning on its trajectory's energy.", "known_errors": ["Against 15 barriers of small molecules on Ru, Rh, Ir and NiAl, derived from measurements (three are those of functionals that match molecular beams, one of them RPBE), the mean absolute error was 0.41 eV (46% of the mean size) in rev-vdW-DF2, 0.50 (55%) in r²SCAN+rVV10, 0.35 (39%) in optB88-vdW and 0.16 (18%) in RPBE. On average rev-vdW-DF2 put the 7 from the gas 0.56 eV (77%) too low, the 5 splittings on the surface 0.29 eV (31%) too low and the 3 recombinations 0.28 eV (22%) too high. In rev-vdW-DF2, 29 differences between them of over 0.2 eV (0.87 on average) were 58% off, and 86% had the right sign. So rev-vdW-DF2 missed our pass mark (0.2 eV and 25%, with differences under 50% off and 85% right in sign). RPBE met it. Trends between faces are barely tested. No measured case had a halogen, a precursor or a large ligand, or was on Mo or a silicide.", "In all 26 whole reactions that were checked against tabulated enthalpies (of metal halides, carbonyls and RuO₄), all four methods put the way from the gaseous precursor to the film too far uphill, by a mean 1.6 to 1.9 eV a molecule (47% to 57% of the mean size). Their spread doesn't show this error, and how it's shared among the steps is unknown.", "A random 162 steps were searched again on PET-MAD alone, about three times as hard and from another seed. In rev-vdW-DF2 its top was over 0.1 eV lower (about 14% of a typical barrier) in 24, and that much higher in 11. Only 10 of the lower ones were converged saddles that lead to the products, and those were at most 0.5 eV lower.", "As a test of the program alone, VASP made r²SCAN+rVV10 single points on the same structures for 1099 steps of smaller fragments without spin. Its barriers differed from our DFT code's by a mean 0.004 eV (0.6% of their mean size), and by at most 0.03."], "outcome": "The top is a saddle that was converged on DFT's forces, with a negative curvature along its mode. DFT relaxations from its two sides gave the structures before and after it. Those could stop at 0.05 eV/Å, so either may be a shelf and no true minimum. It's the highest point of a path of several stages, not all of which DFT followed.", "top_above_the_reactants_eV": {"rev-vdW-DF2": 1.13, "r²SCAN+rVV10": 1.22, "optB88-vdW": 1.23, "RPBE": 1.94, "range": "0.81 eV, 59% of their mean size (0.10 eV without RPBE)"}, "reaction_energy_eV": {"rev-vdW-DF2": -0.11, "r²SCAN+rVV10": -0.02, "optB88-vdW": 0.0, "RPBE": 0.26, "range": "0.37 eV, of values near zero (0.11 eV without RPBE)", "signs": "differ, but only by RPBE's"}, "rates": {"about": "By transition-state theory, at kT/h over the highest in free energy of the top and the two sides, with no tunnelling, diffusion or count of equivalent paths. Where two fragments meet, a constant is per site, and is to be multiplied by both coverages. The adsorbate's atoms vibrate harmonically on a rigid slab, with imaginary modes and those under 50 cm⁻¹ raised to that, which understates the entropy of what is loosely bound.", "°C": [200, 300, 400], "forward": {"rev-vdW-DF2_zero_point_change_to_the_top_eV": -0.12, "rev-vdW-DF2_prefactor_over_the_top_at_300_°C_per_s": "9.7e+11", "log10_rate_constant_per_s": {"rev-vdW-DF2": [1.2, 3.1, 4.5], "r²SCAN+rVV10": [0.2, 2.3, 3.8], "optB88-vdW": [0.2, 2.3, 3.8], "RPBE": [-7.4, -3.9, -1.5], "range": [8.6, 7.0, 6.0], "range_without_RPBE": [1.0, 0.8, 0.7]}}, "backward": {"rev-vdW-DF2_zero_point_change_to_the_top_eV": -0.04, "rev-vdW-DF2_prefactor_over_the_top_at_300_°C_per_s": "6.2e+11", "log10_rate_constant_per_s": {"rev-vdW-DF2": [-1.0, 1.2, 2.8], "r²SCAN+rVV10": [-1.0, 1.2, 2.8], "optB88-vdW": [-0.9, 1.3, 2.9], "RPBE": [-5.6, -2.6, -0.4], "range": [4.7, 3.9, 3.3], "range_without_RPBE": [0.1, 0.1, 0.1]}}}, "in_rev-vdW-DF2": {"apart": {"RuO(MeCp)*": "Ru to 4 Ru; O to 3 Ru", "RuO*": "Ru to 3 Ru", "(MeCp)*": "C to 1 Ru (×5)"}, "along_the_path": {"before": {"eV_against_the_top_on_the_structures_mesh": -0.92, "parting_Ru1–C13_Å": 2.04, "bonded": "Ru to 3 Ru; C to 1 Ru (×4); O to 3 Ru"}, "top": {"eV_against_the_top_on_the_structures_mesh": 0.0, "parting_Ru1–C13_Å": 2.85, "bonded": "Ru to 3 Ru; C to 1 Ru (×4); C to 2 Ru; O to 3 Ru"}, "after": {"eV_against_the_top_on_the_structures_mesh": -0.82, "parting_Ru1–C13_Å": 3.65, "bonded": "Ru to 3 Ru; C to 1 Ru (×5); O to 2 Ru"}}, "at_the_top": {"bonds_to_the_slab_Å": {"Ru1–Ru(s)": [2.31, 2.6, 2.73], "C6–Ru(s)": [2.18], "C7–Ru(s)": [2.51, 2.53], "C9–Ru(s)": [2.15], "C11–Ru(s)": [2.3], "C13–Ru(s)": [2.31], "O15–Ru(s)": [2.03, 2.04, 2.17]}, "own_bonds_Å": {"C2–C6": 1.51, "C6–C7": 1.46, "C7–C9": 1.45, "C9–C11": 1.47, "C6–C13": 1.48, "C11–C13": 1.44, "Ru1–O15": 2.05}, "bader_charge_e": -1.07, "bader_charges_e": {"Ru1": 0.25, "C2": 0.03, "C6": -0.09, "C7": -0.15, "C9": -0.12, "C11": -0.12, "C13": -0.13, "O15": -0.9}, "work_function_eV": {"clean": 5.3, "with_it": 4.17}, "d_band_centre_of_the_bonded_atoms_when_clean_eV": -1.46, "largest_move_of_a_slab_atom_Å": 0.16, "wavenumbers_cm-1": "78i 73 77 105 110 156 190 225 244 268 305 317 341 355 417 536 579 643 731 738 744 798 850 864 919 944 985 1001 1012 1125 1160 1237 1273 1313 1338 1347 1410 1422 2771 2882 2939 2970 2975 3072 3091", "structure_Å": "Ru1 0.00 0.00 1.96; C2 2.87 2.29 3.03; H3 2.80 1.21 2.84; H4 3.91 2.60 2.82; H5 2.67 2.47 4.11; C6 1.89 3.07 2.18; C7 2.00 4.52 2.05; H8 2.92 5.05 2.33; C9 0.69 5.13 2.13; H10 0.52 6.10 2.60; C11 -0.29 4.04 2.22; H12 -1.28 4.17 2.65; C13 0.44 2.80 2.26; H14 0.04 1.95 2.87; O15 -1.76 -0.86 1.38; Ru(s) -0.46 -1.76 0.10; Ru(s) -1.87 0.74 0.12; Ru(s) 0.93 0.71 -0.02; Ru(s) 2.24 3.01 0.03; Ru(s) 0.86 5.41 0.00; Ru(s) -0.48 3.05 0.16; Ru(s) -3.27 -1.66 0.05"}}, "run_times": ["a search for a fragment's poses with the learned potential PET-MAD (79 atoms): 1,023 s on 16 vCPUs (Intel Xeon).", "a search for a step's saddles with the learned potential PET-MAD (79 atoms): 3,023 s on 16 vCPUs (AMD EPYC).", "rev-vdW-DF2 search for a saddle and its ends in our DFT code, with the learned potential PET-MAD choosing the steps (79 atoms): 1,162 s on 16 vCPUs (AMD EPYC).", "rev-vdW-DF2 relaxation of a slab in our DFT code (64 atoms): 29 s on 16 vCPUs (AMD EPYC).", "rev-vdW-DF2 single point on a slab in our DFT code, with a search for lower electronic states, 3 runs (64 to 79 atoms): 18 to 403 s each on 16 vCPUs (AMD EPYC).", "r²SCAN+rVV10 single point on a slab in our DFT code, with a search for lower electronic states, 2 runs (64 to 79 atoms): 115 to 152 s each on 16 vCPUs (AMD EPYC).", "optB88-vdW single point on a slab in our DFT code, with a search for lower electronic states, 2 runs (64 to 79 atoms): 35 to 62 s each on 16 vCPUs (AMD EPYC).", "RPBE single point on a slab in our DFT code, with a search for lower electronic states, 2 runs (64 to 79 atoms): 31 to 175 s each on 16 vCPUs (AMD EPYC, Intel Xeon).", "searches for saddles and their ends with a learned potential, and not DFT (79 atoms): 29 s on one shared H100.", "rev-vdW-DF2 force constants of an adsorbate by finite differences in our DFT code, 3 runs (79 atoms): 421 to 527 s each on 16 vCPUs (AMD EPYC)."]}